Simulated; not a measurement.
{"formula": "PbC2O4", "space_group": "P-1", "property": "orbital make-up of the electronic states", "method": {"name": "r²SCAN+rVV10, with Löwdin's projections of the states", "program": "our DFT code", "known_error": "In our tests on 61 crystals, our DFT code and VASP agreed within 0.05 eV on a centre and 1 point on a share nine times in ten, but another choice of orbitals often changes a share by 10 to 60% of itself, and typically moves a centre by 0.1 eV, or by 0.3 for an early metal's d and 0.7 for a metal's p."}, "notes": ["Our DFT code projects the states on free atoms' orbitals, made orthogonal by Löwdin's method, and our own script averages over energy, so counts and shares are approximate.", "A shell's centre is the mean energy of the middle 80% of its filled states, over all its element's atoms, and its marks are the means around their 10% and 90% points. Its count includes its share of the bonds, so a formally empty shell has one too.", "Energies are from the valence-band top, and states are counted down to −12 eV, or −17 for Pb 6s. A shell may have gaps between its marks, so its centre is a mean and needn't be a level. Weight in a distant band can pull a mark far out, and the centre too.", "The shares of the highest filled and the lowest empty state are means over any states that are degenerate with them. Those within 0.3 eV can differ, since a flatter band nearby can outweigh that state.", "The rest of the states lies in shells that aren't named, such as most elements' outer s, or in no orbital, as between the atoms.", "These states are calculated without spin–orbit coupling, which would split Pb 6p.", "The remaining notes are on the crystal's structure and ground state.", "The gap in r²SCAN+rVV10 is typically 20 to 30% too narrow, by our tests."], "caution": "Some of these results are doubtful; see the notes after them.", "structure": {"cell": {"a": 5.426, "b": 5.559, "c": 6.874, "alpha": 70.61, "beta": 88.91, "gamma": 67.35}, "sites": [["Pb", "2i", 0.2301, 0.0882, 0.2426], ["C", "2i", 0.148, 0.4511, 0.5476], ["C", "2i", 0.375, 0.6238, 0.0041], ["O", "2i", 0.1975, 0.5886, 0.6403], ["O", "2i", 0.1831, 0.575, 0.0881], ["O", "2i", 0.3188, 0.2361, 0.5219], ["O", "2i", 0.3746, 0.8621, 0.925]], "relaxed_in": "r²SCAN+rVV10", "starting_structure": "a calculated one from the Materials Project"}, "values": {"filled_shells": {"Pb 6s": {"electrons_per_atom": 1.9, "centre_eV": -5.34, "lower_mark_eV": -8.7, "upper_mark_eV": -0.9}, "Pb 6p": {"electrons_per_atom": 0.9, "centre_eV": -3.94, "lower_mark_eV": -8.0, "upper_mark_eV": -0.9}, "C 2p": {"electrons_per_atom": 1.9, "centre_eV": -6.81, "lower_mark_eV": -11.1, "upper_mark_eV": -3.2}, "O 2p": {"electrons_per_atom": 4.7, "centre_eV": -3.7, "lower_mark_eV": -7.7, "upper_mark_eV": -1.0}}, "shares_within_0.3_eV_of_the_valence_band_top_percent": {"O 2p": 69, "Pb 6s": 14, "C 2p": 6, "Pb 6p": 4, "the rest": 7}, "shares_within_0.3_eV_of_the_conduction_band_bottom_percent": {"C 2p": 46, "O 2p": 42, "Pb 6p": 8, "the rest": 4}, "shares_of_the_highest_filled_state_percent": {"O 2p": 69, "Pb 6s": 16, "C 2p": 5, "Pb 6p": 4, "the rest": 7}, "shares_of_the_lowest_empty_state_percent": {"C 2p": 47, "O 2p": 39, "Pb 6p": 10, "the rest": 4}}, "ground_state": {"method": "r²SCAN+rVV10", "program": "our DFT code", "energy_above_hull_meV_per_atom": 70, "magnetic_order": "none"}, "notes_on_the_results": {"notes": ["What a shell has below the lowest energy that is counted, as in the 2s bands of N, O and F, is left out, so its count can be short. That limit may run through a band here, so the marks and centres of C 2p may depend on it."]}, "run_times": {"this_property": ["Our DFT code, r²SCAN+rVV10 single point with density of states (14 atoms, 100 k-points, 1,188-point k-mesh for the density of states): 32 s on 16 vCPUs (AMD EPYC)."]}}